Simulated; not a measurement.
{"what": "the O 1s, Si 2p and N 1s XPS lines at a defect", "defect": "a dangling bond on N, backed by two Si", "passivant": "O in place of the N", "place": "0.6 Å into the amorphous Si₃N₄ from interface 2, Si(001) under Si₃N₄", "stack": "Si₃N₄ on Si(001)", "series": ["XPS lines: one dangling bond's passivants (at H136, a dangling bond on N, backed by two Si) in a stack of Si₃N₄ on Si(001), by the passivant"], "model": "The clean cell has 253 atoms and is 11.5 × 11.5 Å in the plane. It repeats 19 Å of Si and 10 Å of amorphous Si₃N₄, with no vacuum. In the plane the Si has r²SCAN's lattice constant (a = 5.444 Å). The film is one small network of about 2.9 g/cm³, which stands in for the glass. 12% of its atoms are H, which its band edges and permittivity leave out. The channel's atoms with one, two and three bonds to N number 1, 6 and 2 at interface 1, and 2, 5 and 3 at interface 2. The cell has one twofold N atom and one fourfold N atom. The cell is one of 48 networks that were annealed by switching bonds under a model of springs, with 18 H atoms on chosen sorts of site. The learned potential PET-MAD relaxed the lowest, and r²SCAN chose among eight for a low energy, a clean gap, a small field in the channel and a usual density. The cell was aged until 47 anneals and pushes with PET-MAD proposed nothing that r²SCAN put 0.01 eV lower. r²SCAN then relaxed its atoms and its period. A real interface has many local structures, and this is only one.", "method": "XPS binding energies by ΔSCF in VASP 6.6.1, with plane waves to 420 eV and PAW potentials, in the screened hybrid HSE06, the meta-GGA r²SCAN and the GGA PBEsol, each self-consistent. A binding energy is the total energy with one core electron taken from one atom, less the ground state's, with the atoms held. The valence electrons relax about the hole. The hole is spherical and has no spin, and the other core electrons are frozen, so there are no multiplets, spin–orbit splittings, satellites or widths. The structures were relaxed beforehand in our DFT code's HSE06. The runs have the one k-point (¼, ¼, ¼). The electron leaves the cell, and the hole's periodic images are removed by this study's own solution of Komsa and Pasquarello's model, with the layers' calculated optical permittivities. That leaves a lone hole at its nearest interface, with the thick layer on each side going on for ever, and with any layer of under 8.5 Å between them as it is. No layer has free carriers. The defect has the lowest form that a search found near its site, from starts that were built by rule or proposed by learned potentials. It's named as it was built, and its bonds show what it became. Only a few of the added and near atoms have a hole. Most near ones were picked for a bond to an added atom or for the largest change of their potential in our DFT code, so they aren't typical. Each charge has the spin that a search for lower electronic states found in our DFT code, and keeps it with the hole. Of the charges that stayed at the defect, those given are up to three that HSE06 has lowest as the Fermi level crosses the gap of Si, with the one at its top, and the neutral one of a bare O vacancy. None under −4 was tried, and those over +4 only for some impurities and added protons. The defect's own images are removed by that model too, with static permittivities, and its cell is lined up with the clean stack at the far atoms. The PAW files are H, N, O and Si_GW. VASP's warning from BRMIX comes once, as a charged cell's run starts from neutral atoms' densities, and is harmless there. Where mixing didn't settle, a run went on by direct minimisation, and any error from FEXCP is that first try's.", "known_errors": "Against measurements, this study's HSE06 values (r²SCAN's at metals) were off on average by 0.32 eV (28.4%) in 55 shifts of atoms at interfaces or defects (with the right sign in 50 of the 51 of 0.3 eV or more), 0.33 eV (12.1%) in 16 shifts between layers (with the right sign in 16 of the 16 of 0.3 eV or more) and 0.42 eV (42% of a typical shift of 1 eV) in 38 lines counted from another element's or from a metal's Fermi level. Our marks are 25% with nine right signs in ten for each of the first two groups, and 0.5 eV for the third. By those, the first misses. Without GeO₂'s values, whose miss led us to change Ge's PAW file, the first group was 0.29 eV (26.6%) off, and the first misses. 49 more measured values have no calculated one. A measured peak's assignment to a bonding is itself often inferred, and some were measured on another shell, as Ga's and Ge's 3d. Of the shifts in the first two groups, O's 12 were 0.50 eV (32.1%) off; Si's 36 were 0.20 eV (10.8%) off. As a test of the frozen core, HSE06's shifts between gas molecules were set against all-electron ΔSCF in PySCF: O 1s was, on average over 15 shifts, 0.02 eV (1%) off; Si 2p was, on average over 5 shifts, 0.26 eV (12%) too large; N 1s was, on average over 5 shifts, 0.07 eV (2%) off. In r²SCAN, a cell of twice the area moved six shifts in three clean stacks by up to 0.04 eV (4% of a shift of 1 eV), and a 4 × 4 mesh of k-points by up to 0.01. A shift between two layers includes this model's interface dipole. Its error can only be judged from the band offsets, which have the functional's own error too. In our DFT code's HSE06 its barrier for holes from Si into amorphous Si₃N₄, as a mean over its interfaces, is 0.43 eV (23%) under the median of 5 laboratories' measurements. Over this study's defects the size checks average 0.02, 0.03 and 0.07 eV at charges 0, ±1 and ±2 (about 9, 3 and 6% of the initial-state changes), though far-reaching forms have none. At ±3 and ±4, where few have one, the correction for the defect's images averages 0.4 eV (25%). No higher charge has one, so those are the least sure. ", "conventions": "A shift is positive where the binding energy is higher, and counts from a layer's mean line in the clean stack: Si 2p from that of the Si and N 1s from that of the amorphous Si₃N₄. A mean line is that of the layer's regular inner atoms, with their mean initial state and the mean screening of up to three of them. A shift's initial-state part is that of the core's Kohn–Sham level in the ground state, and its final-state part is the rest, which comes from how the hole is screened. Each binding energy is calculated as a difference from the same line in a gas, and put on an absolute scale by the measured O 1s at 539.9 eV in H₂O (as given in Huang, J. Chem. Theory Comput., 20, 7990, 2024), Si 2p at 107.3 eV in SiH₄ (as given in Ozaki, arXiv:1607.05544, 2016) and N 1s at 405.56 eV in NH₃ (as given in Huang, J. Chem. Theory Comput., 20, 7990, 2024). A shift uses no measured value. The valence edge of Si is its bulk's, at the layer's middle in the clean stack, in each functional's own bands, and a crystal's includes spin–orbit coupling. Its distance from this cell's last filled level is our DFT code's, with r²SCAN's for PBEsol. A measurement from the Fermi level is higher by that level's height over the edge. An IAO charge is an atom's charge in our DFT code's intrinsic atomic orbitals, in HSE06, without the hole. Atoms keep their numbers in the clean stack. A depth counts from the plane that divides two layers, which an interface's own atoms can lie on either side of. Both interfaces are Si(001) under Si₃N₄. Added atoms follow the last. A change is an atom's binding energy with the defect, less its own in the clean stack. Places in Å count from the defect's centre, with z across the layers.", "mean_lines_of_the_clean_stack": [{"line": "Si 2p", "layer": "Si", "inner_atoms": 81, "of_which_a_hole_counts_in_the_mean": 1, "shift_eV": "the zero", "Si 2p binding energy from the valence edge of Si, eV": {"HSE06": 99.15, "r²SCAN": 99.3, "PBEsol": 99.61}, "standard_deviation_of_their_initial_state_shifts_in_PBEsol_eV": 0.13, "slope_of_the_layer's_initial_state_shifts_along_z_in_PBEsol_eV_per_nm": 0.06, "part of the line that is screening by the other layers, in the continuum model, eV": 0.02}, {"line": "Si 2p", "layer": "amorphous Si₃N₄", "inner_atoms": 23, "of_which_a_hole_counts_in_the_mean": 3, "shift_eV": {"HSE06": 2.58, "r²SCAN": 2.67, "PBEsol": 2.37}, "Si 2p binding energy from the valence edge of Si, eV": {"HSE06": 101.73, "r²SCAN": 101.97, "PBEsol": 101.98}, "standard_deviation_of_their_initial_state_shifts_in_PBEsol_eV": 0.36, "slope_of_the_layer's_initial_state_shifts_along_z_in_PBEsol_eV_per_nm": -0.1, "part of the line that is screening by the other layers, in the continuum model, eV": -0.12}, {"line": "N 1s", "layer": "amorphous Si₃N₄", "inner_atoms": 18, "of_which_a_hole_counts_in_the_mean": 3, "shift_eV": "the zero", "N 1s binding energy from the valence edge of Si, eV": {"HSE06": 397.28, "r²SCAN": 397.53, "PBEsol": 397.8}, "standard_deviation_of_their_initial_state_shifts_in_PBEsol_eV": 0.38, "slope_of_the_layer's_initial_state_shifts_along_z_in_PBEsol_eV_per_nm": -0.1, "part of the line that is screening by the other layers, in the continuum model, eV": -0.11}], "the_same_atoms_in_the_clean_stack": [{"atom": "Si195", "place": "0.5 Å into the amorphous Si₃N₄ from interface 2", "bonds_angstrom": {"N135": 1.697, "N125": 1.704, "N202": 1.762, "Si7": 2.386}, "iao_charge": 1.16, "Si 2p shift, eV": {"HSE06": 1.34, "r²SCAN": 1.41, "PBEsol": 1.2}, "parts_of_PBEsol's_shift_eV": {"initial_state": 0.36, "final_state": 0.84}}, {"atom": "Si189", "place": "1.7 Å into the amorphous Si₃N₄ from interface 2", "bonds_angstrom": {"N241": 1.676, "N135": 1.684, "N236": 1.758, "N199": 1.786}, "iao_charge": 1.46, "Si 2p shift, eV": {"HSE06": 2.52, "r²SCAN": 2.61, "PBEsol": 2.29}, "parts_of_PBEsol's_shift_eV": {"initial_state": 1.04, "final_state": 1.25}}, {"atom": "N214", "place": "0.1 Å into the amorphous Si₃N₄ from interface 2", "bonds_angstrom": {"Si194": 1.723, "Si157": 1.77, "Si8": 1.777}, "bond_angles_degrees": [92, 127, 139], "iao_charge": -1.08, "N 1s shift, eV": {"HSE06": -0.12, "r²SCAN": -0.14, "PBEsol": -0.12}, "parts_of_PBEsol's_shift_eV": {"initial_state": 0.3, "final_state": -0.42}}], "with_the_defect": [{"charge": "0", "net_spin_moment_mu_B": 0, "Fermi levels at which our DFT code's HSE06 has it lowest of the charges that stayed at the defect, in eV over the valence edge of Si where that layer comes nearest, in a gap of 1.13 eV": [0.0, 1.13], "place": "0.6 Å into the amorphous Si₃N₄ from interface 2", "new_bonds_angstrom": {"Si189–O254": 1.61, "Si195–O254": 1.64}, "atoms_with_a_hole": [{"atom": "O254", "which": "added", "place": "0.6 Å into the amorphous Si₃N₄ from interface 2", "bonds_angstrom": {"Si189": 1.612, "Si195": 1.637}, "bond_angles_degrees": [127], "iao_charge": -0.89, "O 1s binding energy from the valence edge of Si, eV": {"HSE06": 531.53, "r²SCAN": 531.85, "PBEsol": 531.99}}, {"atom": "Si195", "which": "bonded to the added O", "place": "0.5 Å into the amorphous Si₃N₄ from interface 2", "bonds_angstrom": {"O254": 1.637, "N125": 1.708, "N202": 1.757, "Si7": 2.395}, "iao_charge": 1.23, "Si 2p shift, eV": {"HSE06": 1.85, "r²SCAN": 1.92, "PBEsol": 1.67}, "parts_of_PBEsol's_shift_eV": {"initial_state": 0.77, "final_state": 0.9}, "change_eV": {"HSE06": 0.51, "r²SCAN": 0.5, "PBEsol": 0.47}, "parts_of_PBEsol's_change_eV": {"initial_state": 0.41, "final_state": 0.06}}, {"atom": "Si189", "which": "bonded to the added O", "place": "1.7 Å into the amorphous Si₃N₄ from interface 2", "bonds_angstrom": {"O254": 1.612, "N241": 1.669, "N236": 1.747, "N199": 1.767}, "iao_charge": 1.53, "Si 2p shift, eV": {"HSE06": 2.89, "r²SCAN": 2.99, "PBEsol": 2.64}, "parts_of_PBEsol's_shift_eV": {"initial_state": 1.3, "final_state": 1.34}, "change_eV": {"HSE06": 0.37, "r²SCAN": 0.38, "PBEsol": 0.35}, "parts_of_PBEsol's_change_eV": {"initial_state": 0.26, "final_state": 0.09}}, {"atom": "N214", "which": "2.6 Å from the defect's centre", "place": "0.1 Å into the amorphous Si₃N₄ from interface 2", "bonds_angstrom": {"Si194": 1.708, "Si157": 1.744, "Si8": 1.758}, "bond_angles_degrees": [92, 128, 138], "iao_charge": -1.08, "N 1s shift, eV": {"HSE06": -0.34, "r²SCAN": -0.36, "PBEsol": -0.34}, "parts_of_PBEsol's_shift_eV": {"initial_state": 0.04, "final_state": -0.38}, "change_eV": {"HSE06": -0.23, "r²SCAN": -0.22, "PBEsol": -0.22}, "parts_of_PBEsol's_change_eV": {"initial_state": -0.26, "final_state": 0.04}}], "near_atoms_angstrom": {"O254": [0.0, 0.0, 0.0], "Si189": [-1.0, 0.48, -1.17], "Si195": [0.82, -1.41, 0.08], "N214": [1.09, 2.36, 0.46], "N202": [1.37, -1.63, -1.58], "N125": [-0.32, -2.56, 0.6], "N199": [-0.77, 2.22, -1.31], "N241": [-2.57, -0.09, -1.01], "N236": [-0.73, -0.3, -2.71], "Si157": [-0.61, 2.71, 0.6], "Si194": [1.07, 2.61, -1.23], "Si3": [-1.98, 1.63, 2.12], "Si6": [-1.56, -2.37, 1.78], "Si14": [-1.31, -0.38, 3.1], "Si179": [0.63, -1.25, -3.12], "Si7": [2.71, -1.59, 1.55], "Si176": [-2.27, -0.97, -2.57]}, "PBEsol's initial-state changes of the near atoms' lines, with no hole, eV": {"Si189 2p": 0.26, "Si195 2p": 0.41, "N214 1s": -0.26, "N202 1s": 0.09, "N125 1s": 0.07, "N199 1s": -0.02, "N241 1s": 0.07, "N236 1s": 0.06, "Si157 2p": -0.09, "Si194 2p": -0.09, "Si3 2p": -0.01, "Si6 2p": 0.03, "Si14 2p": -0.02, "Si179 2p": 0.03, "Si7 2p": 0.05, "Si176 2p": 0.06}}], "agreement_of_the_functionals_on_the_changes": {"margin": 0.1, "all methods": {"on_each_atom's_sign": {"agree": 3, "disagree": 0}, "on_each_pair's_order": {"agree": 3, "disagree": 0}}, "r²SCAN against HSE06": {"on_each_atom's_sign": {"agree": 3, "disagree": 0}, "on_each_pair's_order": {"agree": 3, "disagree": 0}, "mean_difference": 0.00333, "mean_absolute_difference_as_percent_of_the_mean_size": 2.7, "mean_absolute_difference_in_changes_between_atoms_as_percent_of_their_mean_size": 2.7}, "PBEsol against HSE06": {"on_each_atom's_sign": {"agree": 3, "disagree": 0}, "on_each_pair's_order": {"agree": 3, "disagree": 0}, "mean_difference": -0.0167, "mean_absolute_difference_as_percent_of_the_mean_size": 6.3, "mean_absolute_difference_in_changes_between_atoms_as_percent_of_their_mean_size": 6.8}}, "median minutes for one hole on 32 CPUs, with each functional starting from the last one's orbitals": {"PBEsol": 2.8, "r²SCAN": 3.8, "HSE06": 14.5}, "run_times": ["single points of the ground state in VASP, in PBEsol, then r²SCAN, then HSE06, 2 runs (252 to 253 atoms): 1,359 to 1,477 s each on 32 vCPUs (AMD EPYC).", "single points with a core hole in VASP, in PBEsol, then r²SCAN, then HSE06, 14 runs (252 to 253 atoms): 896 to 1,554 s each on 32 vCPUs (AMD EPYC, Intel Xeon)."]}